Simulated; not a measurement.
{"formula": "Ti5Te", "space_group": "Cmmm", "property": "magnetocrystalline anisotropy and orbital moments", "method": {"name": "r²SCAN with spin–orbit coupling, in the projected form, by second variation, summed by tetrahedra", "program": "dft", "known_error": "On 20 ferromagnetic metals in our tests, given their measured structures and orders, it had the measured easy direction for 16 and the anisotropy constant within a factor of two for 10, but another order can reverse its sign. r²SCAN has no unique form for spins that can tilt. On 60 random magnets with small cells, in the DFT code but with smearing, older PAW data and coarser k-meshes, the spin–orbit part in its multicollinear form, which we trust less, differed from the projected form's by a median of 21%, and had the other sign for 6. In the projected form, second variation came within 10% of self-consistent runs for 56 of the 58 of those that had both."}, "notes": ["The anisotropy is for 0 K, and includes the dipolar energy. We haven't tested the orbital moments against measurements.", "The remaining notes are on the crystal's structure and ground state.", "r²SCAN can give a metal moments that are too large, or that the real one lacks, and can choose the wrong order."], "values": {"anisotropy_constant_MJ_per_m3": 0.013, "anisotropy_energy_meV_per_magnetic_atom": 0.009, "easy_axis": "[1 −4 0]", "hard_axis": "c", "direction_is_clear_of_the_k_point_error": true, "orbital_moments_μB": {"spins along [1 −4 0]": {"Ti1": -0.003, "Ti2": -0.002}, "spins along [1 0.02 0]": {"Ti1": -0.016, "Ti2": -0.001}}}, "structure": {"cell": {"a": 4.103, "b": 13.102, "c": 3.983}, "sites": [["Ti", "2a", 0, 0, 0], ["Ti", "4i", 0, 0.3268, 0], ["Ti", "4j", 0, 0.1728, 0.5], ["Te", "2c", 0.5, 0, 0.5]], "relaxed_in": "r²SCAN", "starting_structure": "a calculated one from the Alexandria database"}, "ground_state": {"method": "r²SCAN", "program": "dft", "energy_above_hull_meV_per_atom": 75, "magnetic_order": "antiferromagnetic"}, "notes_on_the_results": {"notes": ["In the calculated order, spins are opposed in all of the Ti1–Ti1 pairs at 3.98 Å and in all at 4.10 Å. An element's sites are numbered as they come in the structure. The real crystal's pattern can be another.", "Spin–orbit coupling is added to the collinear state by second variation. In r²SCAN the spin moments within atomic spheres are Ti1 ±1.09, Ti2 ±0.10 μB.", "The easiest direction is [1 −4 0]. Spins along [1 0.02 0] cost 0.0090 meV per magnetic atom more, and along c, the hardest, 0.0125. The barrier between the first two is K = 0.0134 MJ/m³, to within about 0.0006 from the k-points and how they are summed. The order has less symmetry than the crystal, and this is for the domain whose spins are reversed by the shortest step along [1 −1 0] and kept by that along [110].", "In meV per magnetic atom, the energy along [1 0.02 0] less that along [1 −4 0] is made of +0.0050 from spin–orbit coupling in second variation with smearing, +0.0005 from removing the smearing and +0.0034 from the dipolar fields between the atoms (without a sample's shape). Half the change in each element's spin–orbit energy is Ti +0.0035, Te +0.0018. That splits what two elements cause together equally between them, and would add up to the first part if second order were exact.", "Orbital moments are means over a site's atoms, projected on orthogonalised (Löwdin) atomic orbitals, in second variation, and positive where parallel to the atom's spin.", "The dipolar part is summed over the spin density of the run without spin–orbit coupling. It leaves out each atom's field on itself, taking an atom to be all the points that lie nearest to it.", "In its projected form, r²SCAN sees the spin density only along the direction that is being tested, so a tilt of the spins away from that direction has no exchange field.", "The finest k-mesh has 1,536 points. The directions' energies are summed on it by tetrahedra, which have no smearing but converge more slowly with the k-mesh. The density, the spin and orbital moments and the elements' shares have a Gaussian smearing of 0.1 eV. The PAW data and the cutoff, of 396 eV, are the defaults of the DFT code."]}, "run_times": {"this_property": ["r²SCAN single point (12 atoms, 192 k-points, spin-polarised): 50 s on 8 vCPUs (Intel Xeon).", "NumPy and SciPy, dipolar sum over the spin density: 8 s on 8 vCPUs (Intel Xeon).", "r²SCAN single point with force-theorem magnetic anisotropy, continued from the converged state (12 atoms, 192 k-points, 1,536-point k-mesh for the non-self-consistent bands, spin-polarised): 8.5 min on 8 vCPUs (Intel Xeon).", "Together these used 76 vCPU-minutes."]}}